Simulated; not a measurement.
{"fragment": "SiH2SiH2", "formula": "Si2H4", "face": "IrSi(011)", "about": "Part of a network of reactions for the thermal atomic layer deposition of IrSi on itself. The slab was cut from the crystal at rev-vdW-DF2's lattice (a = 5.556, b = 3.295, c = 6.265 Å), and is 7.4 Å thick, with its lowest 50% of atoms held and Si outermost. In rev-vdW-DF2 it had the lowest surface energy, by only 1 to 3%, of 38 endings of 9 low-index faces that aren't polar, each in its smallest cell, at chemical potentials midway between those of the film's equilibria with its two neighbouring solids. In rev-vdW-DF2's tests of this slab with Cl, CO and an adatom, a finer k-mesh than the energies' moved an energy of adsorption by up to 0.03 eV (1.6%), and more held layers by 0.07 eV (4.1%), where the percentages are of those energies' mean size.", "method": "Plane-wave PAW DFT. rev-vdW-DF2 made the structures and vibrations, from starts that learned potentials proposed, and r²SCAN+rVV10, optB88-vdW and RPBE are single points on those structures. optB88-vdW is close kin to rev-vdW-DF2, so their agreement shows little, and RPBE has no dispersion, so it binds large fragments too weakly. A star marks what is adsorbed. Each fragment is alone in its cell on a clean face, where a film that grows is crowded and rough. Energies are electronic, with no zero-point energy unless they say so. The slab is Ir48Si48, with its lowest 48 atoms held, in a cell of 1.57 nm² by 25 Å, with a dipole correction. Its k-mesh is 2×2 shifted for structures and 2×2 shifted for energies, which are extrapolated from a Gaussian smearing of 0.2 eV. Each energy had a search for lower electronic states. rev-vdW-DF2's also tested for a magnet, and the other methods have spin only where it found one. Free molecules and solids were relaxed in rev-vdW-DF2 too, in cells and meshes of their own, and each method has one cutoff for them and the slab. Atoms count as bonded within 1.22 times the sum of their covalent radii plus 0.1 Å, and hollows of different stacking aren't told apart. Wavenumbers are with the slab held still, so by the reduced mass the stretch of a bond to one of its atoms is too low, by up to about half where that atom is much the lighter.", "search": "The learned potential PET-MAD relaxed 40 starts, which were made by docking it at random sites. It then tried 16 changes to the lowest. Another learned potential relaxed 96 more starts. DFT relaxed 6 of the proposed structures.", "known_errors": ["Against 9 binding energies of H, O and small molecules on Ru, Rh and Ir, derived from measurements, the mean absolute error was 0.33 eV (29% of the mean size) in rev-vdW-DF2, 0.49 (43%) in r²SCAN+rVV10, 0.33 (29%) in optB88-vdW and 0.29 (25%) in RPBE. In rev-vdW-DF2, all of them were too strong. RPBE's error is mostly that of NH₃ and two alkanes, which it binds too weakly or not at all. In rev-vdW-DF2, 7 differences between them of over 0.2 eV (0.61 on average) were 25% off, and 100% had the right sign. So rev-vdW-DF2 missed our pass mark (0.2 eV and 25%, with differences under 50% off and 85% right in sign). Trends between faces are barely tested. No measured case had a halogen, a precursor or a large ligand, or was on Mo or a compound.", "A random 75 early fragments were searched again, about three times as hard and from another seed. In rev-vdW-DF2 that found a state over 0.1 eV lower (3% of a mean formation energy) in 6 of them, by at most 0.8 eV. The larger ones among them had had about 50 to 65 starts on PET-MAD, where later ones have 112."], "first_starts_that_became_something_else_on_PET-MAD": {"SiH2SiH* + H*": 9, "2 SiH2*": 3, "SiHSiH* + 2 H*": 2}, "formation_energy_eV": {"reaction": "2 SiH4(g) → SiH2SiH2* + 2 H2(g)", "rev-vdW-DF2": -1.82, "r²SCAN+rVV10": -2.07, "optB88-vdW": -1.63, "RPBE": -1.05, "range": "1.02 eV, 62% of their mean size (0.44 eV without RPBE)", "signs": "agree"}, "in_rev-vdW-DF2": {"bonded": "Si to 2 Ir; Si to 1 Ir and 1 Si", "bonds_to_the_slab_Å": {"Si1–Ir(s)": [2.39, 2.4], "Si4–Si(s)": [2.28], "Si4–Ir(s)": [2.54]}, "own_bonds_Å": {"Si1–H2": 1.52, "Si1–H3": 1.5, "Si1–Si4": 2.77, "Si4–H5": 1.49, "Si4–H6": 1.5}, "bader_charge_e": 0.75, "bader_charges_e": {"Si1": 1.85, "H2": -0.65, "H3": -0.64, "Si4": 1.46, "H5": -0.64, "H6": -0.63}, "work_function_eV": {"clean": 4.95, "with_it": 4.9}, "d_band_centre_of_the_bonded_atoms_when_clean_eV": -2.11, "largest_move_of_a_slab_atom_Å": 0.35, "wavenumbers_cm-1": "74 101 193 268 326 346 474 491 524 553 584 630 903 917 1995 2117 2122 2148", "poses_and_their_eV_above_it_on_the_structures_mesh": [["Si to 2 Ir; Si to 1 Ir and 1 Si", 0.0], ["Si to 2 Ir; H to 1 Ir; Si to 1 Si", 0.08], ["Si to 1 Ir and 1 Si (×2); H to 1 Si", 0.42]], "structure_Å": "Si1 0.00 0.00 1.38; H2 -1.14 -0.76 2.02; H3 0.50 0.96 2.41; Si4 1.66 -2.13 2.02; H5 2.74 -1.54 2.87; H6 0.54 -2.63 2.87; Ir(s) -0.62 0.89 -0.76; Ir(s) 1.42 -1.02 -0.25; Si(s) 2.25 -3.38 0.22"}, "doubts": ["Some of these results are doubtful; see the notes after them."], "notes_on_the_results": {"doubts": ["It has a pose 0.40 eV lower in rev-vdW-DF2 that counts as broken, though its Si–H distance is only 2.20 Å, so its energy depends on where a bond is taken to end.", "In DFT 3 of its 6 starts didn't stay whole, and the lowest of those became SiH2SiH* + H*, so this minimum may be a high and short-lived one, whose energy is no guide to how strongly the face binds it."]}, "run_times": ["a search for a fragment's poses with the learned potential PET-MAD (102 atoms): 336 s on 16 vCPUs (Intel Xeon).", "relaxations with a learned potential, and not DFT (102 atoms): 14 s on one shared H100.", "rev-vdW-DF2 relaxation of a slab, 7 runs (96 to 102 atoms): 55 to 1,722 s each on 16 vCPUs (AMD EPYC, Intel Xeon).", "rev-vdW-DF2 single point on a slab, with a search for lower electronic states, 4 runs (96 to 102 atoms): 29 to 1,033 s each on 16 vCPUs (AMD EPYC, Intel Xeon).", "r²SCAN+rVV10 single point on a slab, with a search for lower electronic states, 2 runs (96 to 102 atoms): 116 to 230 s each on 16 vCPUs (AMD EPYC, Intel Xeon).", "optB88-vdW single point on a slab, with a search for lower electronic states, 2 runs (96 to 102 atoms): 31 to 121 s each on 16 vCPUs (AMD EPYC, Intel Xeon).", "RPBE single point on a slab, with a search for lower electronic states, 2 runs (96 to 102 atoms): 21 to 70 s each on 16 vCPUs (AMD EPYC, Intel Xeon).", "rev-vdW-DF2 force constants of an adsorbate by finite differences in the DFT code (102 atoms): 706 s on 16 vCPUs (AMD EPYC)."]}